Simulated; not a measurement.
{"formula": "Ba4Zn3", "space_group": "R-3m", "property": "magnetic moments under pressure", "method": {"name": "r²SCAN, from cells of slightly less and more volume with the shape and atoms relaxed, at 0 K", "program": "dft", "known_error": "In our tests of r²SCAN on three strongly magnetic metals, the net moment's fall with pressure was within 12% of the measured one in two of them, but three times too small in YFe₂, and in 29 crystals whose d ln m/d ln V was 1 or more, another meta-GGA found no magnetic order in half, and typically differed by a factor of two in the rest."}, "caution": "The crystal's structure or ground state is in some doubt; see the notes after the results.", "values": {"log_moment_slope_with_log_volume": 2.02, "hydrostatic_bulk_modulus_GPa": 17.6}, "structure": {"cell": {"a": 5.782, "c": 28.247}, "sites": [["Ba", "6c", 0, 0, 0.1228], ["Ba", "6c", 0, 0, 0.3729], ["Zn", "3a", 0, 0, 0], ["Zn", "6c", 0, 0, 0.2506]], "relaxed_in": "r²SCAN", "starting_structure": "a calculated one from the Alexandria database"}, "ground_state": {"method": "r²SCAN", "program": "dft", "energy_above_hull_meV_per_atom": 57, "magnetic_order": "ferromagnetic", "kind_of_order_is_decided_in_this_method": false}, "notes_on_the_results": {"notes": ["With 2% less and more volume (steps of 0.02 in ln V), and the shape and atoms relaxed, in the same magnetic order, the pressure changes by +0.36 and −0.34 GPa, which is a bulk modulus of 17.6 GPa. Each 1% of volume changes a by 0.31% and c by 0.39%.", "The integral of the spin density's size, which is 0.09 μB per atom, changes by −3.97% when squeezed and by +4.10% when stretched, so d ln m/d ln V is 2.02. The net moment changes by −0.016 and +0.017 μB per formula unit.", "The remaining notes are on the crystal's structure and ground state.", "The magnetic order is undecided, since the lowest states are too close to rank with confidence. DFT often gives a metal weak moments that the real one lacks, so this one's may not be real."]}, "run_times": {"this_property": ["r²SCAN relaxation in a fixed cell, 6 runs (7 atoms, 392 k-points, spin-polarised): from 21 s (2 steps) to 49 s (3 steps) on 16 vCPUs (Intel Xeon), summing to 3.2 min."]}}